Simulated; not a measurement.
{"step": "HI* → H* + I*", "covered_by": "O*, 20 in the cell, or 13.7 a nm²", "face": "θ-CuAl₂(001)", "about": "Part of a network of reactions for the thermal atomic layer deposition of CuAl2 on itself. The slab was cut from the crystal at rev-vdW-DF2's lattice (a = 6.044, c = 4.870 Å), and is 7.1 Å thick, with its lowest 55% of atoms held and Al outermost. In rev-vdW-DF2 it had the lowest surface energy of 29 endings of 9 low-index faces that aren't polar, each in its smallest cell, at chemical potentials midway between those of the film's equilibria with its two neighbouring solids. In rev-vdW-DF2's tests of this slab with Cl, CO and an adatom, a finer k-mesh than the energies' moved an energy of adsorption by up to 0.07 eV (5.8%), a wider cell (where the site was the same) by 0.02 eV (1.8%), and more held layers by 0.10 eV (8.0%), where the percentages are of those energies' mean size. The film is taken to be this form of the crystal, though it may grow in another, or be amorphous.", "method": "Plane-wave PAW DFT in our DFT code. rev-vdW-DF2 made the structures and vibrations, from starts that learned potentials proposed, and r²SCAN+rVV10, optB88-vdW and RPBE are single points on those structures. optB88-vdW is close kin to rev-vdW-DF2, so their agreement shows little. RPBE has no dispersion, so it binds large fragments too weakly, to the slab and to each other. A star marks what is adsorbed. Energies are electronic, with no zero-point energy unless they say so. PET-MAD ran with D3 dispersion. The slab is Al64Cu24, with its lowest 48 atoms held, in a cell of 1.46 nm² by 25 Å, with a dipole correction. Its k-mesh is 3×3 for structures and 3×3 for energies, which are extrapolated from a Gaussian smearing of 0.2 eV. Each energy had a search for lower electronic states. rev-vdW-DF2's also tested for a magnet, and the other methods have spin only where it found one. In a bond or a structure the slab's atoms are marked (s) and the layer's (l), and z is from the slab's highest atom under the layer alone. Atoms count as bonded within 1.22 times the sum of their covalent radii plus 0.1 Å, and hollows of different stacking aren't told apart. Wavenumbers are with the slab held still, so by the reduced mass the stretch of a bond to one of its atoms is too low, by up to about half where that atom is much the lighter. The layer is held still too, so the stretch of a heavy atom's bond to one of its light atoms can be several times too low. The layer's copies are spectators, and whatever the equation names is added to them. Every structure has that same count, which stay whole on the slab but are arranged anew, and its energy is taken against the layer alone, as its own search arranged it, which needn't be the lowest way. What is added can squeeze the spectators into the rest of a small cell, which can cost more than on a wide face at this coverage. Only a metal atom that is added, bare or in a complex, may bond to spectators, and not if one of its ligands is their like. Any other bond to one counts as another species, and so as another step. Whether such a layer would form, or last at a process's temperature, isn't tested here. Each reactant and product is at its lowest found, in a cell of its own with the whole layer.", "the_layer_alone_in_rev-vdW-DF2": {"copies_by_their_bonds": {"O to 3 Al": 12, "O to 2 Al and 1 Cu": 6, "O to 2 Al": 2}, "copies_under_a_slab_atom": 3, "it_rebuilds_the_face": "It moves atoms of the slab by up to about 1.8 Å."}, "search": "The learned potential PET-MAD began 18 scans and 40 guesses with the bonds half made, tried tops in 80 further arrangements of the spectators, and refined the lowest. Another search began from a low pose of HI* that DFT had relaxed, and DFT also tried pulling that apart. DFT tried only the lowest few paths, and a lower one may exist. Moves between sites, of the spectators too, are taken to be faster than the step.", "known_errors": ["Against 15 barriers of small molecules on Ru, Rh, Ir and NiAl, derived from measurements (three are those of functionals that match molecular beams, one of them RPBE), the mean absolute error was 0.41 eV (46% of the mean size) in rev-vdW-DF2, 0.50 (55%) in r²SCAN+rVV10, 0.35 (39%) in optB88-vdW and 0.16 (18%) in RPBE. On average rev-vdW-DF2 put the 7 from the gas 0.56 eV (77%) too low, the 5 splittings on the surface 0.29 eV (31%) too low and the 3 recombinations 0.28 eV (22%) too high. In rev-vdW-DF2, 29 differences between them of over 0.2 eV (0.87 on average) were 58% off, and 86% had the right sign. So rev-vdW-DF2 missed our pass mark (0.2 eV and 25%, with differences under 50% off and 85% right in sign). RPBE met it. Trends between faces are barely tested. No measured case had a halogen, a precursor or a large ligand, or was on Mo or a silicide.", "That check is of clean faces. Among spectators only two values were checked, water's binding among O on Ru and CO's barrier to burning among O on Rh (with 0.44 of a layer, against the measured 0.5), and the mean absolute error was 0.18 eV (20% of the mean size) in rev-vdW-DF2, 0.33 (37%) in r²SCAN+rVV10, 0.18 (21%) in optB88-vdW and 0.27 (30%) in RPBE. These are too few for a pass.", "A lower arrangement may exist. A fragment that is no step's reactant has seldom had such a start.", "Of 161 random states and tops on covered faces, a search twice as long from another seed found one lower by over 0.1 eV for 29 (18%), by 1.12 eV at most, and only a higher one for 25. It found one for 1 of the 2 that had none.", "In 14 random cases with no spin in the narrower cells, VASP's r²SCAN+rVV10 gave the saddles' heights over their two ends within 0.008 eV of this program's on average (1.0% of their mean size), and 0.04 eV at worst."], "outcome": "The top is a saddle that was converged on DFT's forces, with a negative curvature along its mode. DFT relaxations from its two sides gave the structures before and after it. Those could stop at 0.05 eV/Å, so either may be a shelf and no true minimum. The saddle's mode hardly changes the reacting I–H distance, so it's mainly another motion, such as a turn, a slide or an approach to the slab.", "top_above_the_free_molecule_eV": {"covered": {"r²SCAN+rVV10": 0.13, "optB88-vdW": -0.01, "RPBE": 0.62, "signs": "too near zero to tell"}, "clean": {"rev-vdW-DF2": -0.28, "r²SCAN+rVV10": -0.28, "optB88-vdW": -0.29, "RPBE": 0.14}}, "top_above_the_products_eV": {"covered": {"r²SCAN+rVV10": 2.73, "optB88-vdW": 2.62, "RPBE": 2.61}, "clean": {"rev-vdW-DF2": 1.53, "r²SCAN+rVV10": 1.68, "optB88-vdW": 1.6, "RPBE": 1.52}}, "rise_of_the_top_from_the_clean_face_eV": {"r²SCAN+rVV10": 0.4, "optB88-vdW": 0.28, "RPBE": 0.48, "signs": "agree"}, "rates": {"about": "By transition-state theory, at kT/h over the highest in free energy of the top and the two sides, with no tunnelling, diffusion or count of equivalent paths. Where two fragments meet, a constant is per site, and is to be multiplied by both coverages. The adsorbate's atoms vibrate harmonically on a rigid slab, with imaginary modes and those under 50 cm⁻¹ raised to that, which understates the entropy of what is loosely bound. They leave out the layer's own vibrations and the entropy of its arrangements. The reactants apart have no energy here, so no rise to them is counted.", "°C": [200, 300, 400], "backward": {"rev-vdW-DF2_zero_point_change_to_the_top_eV": -0.04, "rev-vdW-DF2_prefactor_over_the_top_at_300_°C_per_s": "5.9e+12", "log10_rate_constant_per_s": {"rev-vdW-DF2": [-13.2, -8.7, -5.5], "r²SCAN+rVV10": [-15.9, -10.9, -7.3], "optB88-vdW": [-14.8, -10.0, -6.6], "RPBE": [-14.7, -9.9, -6.5], "range": [2.7, 2.2, 1.8], "range_without_RPBE": [2.7, 2.2, 1.8]}}}, "in_rev-vdW-DF2": {"apart": {"H*": "H to 1 Al and 1 Cu", "I*": "I to 2 Al"}, "along_the_path": {"before": {"eV_against_the_top_on_the_structures_mesh": 0.0, "parting_I1–H2_Å": 1.67, "bonded": "no bond to the slab"}, "top": {"eV_against_the_top_on_the_structures_mesh": 0.0, "parting_I1–H2_Å": 1.72, "bonded": "no bond to the slab"}, "after": {"eV_against_the_top_on_the_structures_mesh": -1.59, "parting_I1–H2_Å": 3.31, "bonded": "I to 1 Al; H to 1 Al and 1 Cu"}}, "at_the_top": {"bonds_to_the_slab_Å": "none, and the nearest contact is 2.28 Å", "own_bonds_Å": {"I1–H2": 1.72}, "bader_charge_e": -0.18, "bader_charges_e": {"I1": -0.02, "H2": -0.16}, "work_function_eV": {"the_layer_alone": 4.27, "with_it": 4.4}, "wavenumbers_cm-1": "14 22 31 393 520 1407", "to_the_nearest_spectators_Å": ["I1–O(l) 3.61", "I1–O(l) 3.75", "I1–O(l) 3.76"], "structure_Å": "I1 0.00 0.00 1.93; H2 0.17 -0.22 0.24; O(l) 2.03 1.64 -0.57; O(l) 0.27 -2.83 -0.52; O(l) -2.67 -0.97 -0.53"}}, "notes": ["In rev-vdW-DF2 the reactant's state has a rearranged layer and slab, which by themselves lie 0.97 eV below those against which the top is taken. The path wasn't joined to it, so no energy or rate is taken from that state."], "doubts": ["Some of these results are doubtful; see the notes after them."], "notes_on_the_results": {"doubts": ["H*, with the layer, moves an atom of the slab by about 2.19 Å, so it doesn't simply lie on the face as that was cut.", "I*, with the layer, moves an atom of the slab by about 2.39 Å, so it doesn't simply lie on the face as that was cut.", "On a rigid slab the saddle has no imaginary mode, so its lowest one is left out of the rates.", "The top, with the layer, moves an atom of the slab by about 1.89 Å, so it doesn't simply lie on the face as that was cut."]}, "run_times": ["a search for a fragment's layers with the learned potential PET-MAD (120 atoms): 2,505 s on 16 vCPUs (AMD EPYC).", "anneals by molecular dynamics, and relaxations with a learned potential, and not DFT (108 atoms): 103 s on one shared H100.", "relaxations with a learned potential, and not DFT (108 atoms): 1 s on one shared H100.", "rev-vdW-DF2 relaxation of a slab in our DFT code, 5 runs (108 atoms): 88 to 320 s each on 16 vCPUs (AMD EPYC, Intel Xeon).", "rev-vdW-DF2 single point on a slab in our DFT code, with a search for lower electronic states, 4 runs (108 to 110 atoms): 48 to 1,060 s each on 16 vCPUs (AMD EPYC, Intel Xeon).", "a search for a fragment's poses with the learned potential PET-MAD (90 atoms): 106 s on 16 vCPUs (AMD EPYC).", "a search for a step's saddles with the learned potential PET-MAD, 3 runs (90 to 110 atoms): 799 to 1,823 s each on 16 vCPUs (AMD EPYC, Intel Xeon).", "a search for a fragment's poses among spectators with the learned potential PET-MAD (110 atoms): 545 s on 16 vCPUs (AMD EPYC).", "rev-vdW-DF2 search for a saddle and its ends in our DFT code, with the learned potential PET-MAD choosing the steps, 3 runs (110 atoms): 716 to 4,378 s each on 16 vCPUs (AMD EPYC, Intel Xeon).", "r²SCAN+rVV10 single point on a slab in our DFT code, with a search for lower electronic states, 2 runs (108 to 110 atoms): 158 to 229 s each on 16 vCPUs (AMD EPYC, Intel Xeon).", "optB88-vdW single point on a slab in our DFT code, with a search for lower electronic states, 2 runs (108 to 110 atoms): 57 to 74 s each on 16 vCPUs (AMD EPYC).", "RPBE single point on a slab in our DFT code, with a search for lower electronic states, 2 runs (108 to 110 atoms): 62 to 76 s each on 16 vCPUs (Intel Xeon).", "rev-vdW-DF2 force constants of an adsorbate by finite differences in our DFT code (110 atoms): 446 s on 16 vCPUs (AMD EPYC)."]}